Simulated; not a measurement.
{"formula": "RbLiSrCl4", "space_group": "P2_1/m", "property": "spin–orbit splittings at the band edges", "method": {"name": "r²SCAN with spin–orbit coupling", "program": "dft", "known_error": "In our tests on 11 semiconductors with no atom heavier than tellurium, r²SCAN's split-off energies were typically 5% under the measured ones (in Carrier and Wei, arXiv:cond-mat/0403409), while its gaps are usually too narrow, and its spin splittings have had only one test against measurement (Sakano et al., arXiv:1205.3005)."}, "notes": ["The bands, and so the gap, were made self-consistent with spin–orbit coupling, with no atom moved.", "The crystal has an inversion, which with time reversal keeps every level twofold, so no band's spins are split.", "The remaining notes are on the crystal's structure and ground state.", "The gap of a halide in r²SCAN+rVV10 is typically 25 to 35% too narrow, by our tests."], "structure": {"cell": {"a": 6.722, "b": 6.769, "c": 8.836, "beta": 109.27}, "sites": [["Rb", "2e", 0.2391, 0.25, 0.4376], ["Li", "2e", 0.7203, 0.25, 0.8106], ["Sr", "2e", 0.271, 0.25, 0.9459], ["Cl", "2e", 0.9184, 0.25, 0.646], ["Cl", "2e", 0.9277, 0.25, 0.0756], ["Cl", "4f", 0.4855, -0.0046, 0.7784]], "relaxed_in": "r²SCAN+rVV10", "starting_structure": "a calculated one from the Alexandria database"}, "values": {"r²SCAN_gap_without_the_coupling_eV": 5.8, "r²SCAN_gap_with_the_coupling_eV": 5.79, "valence_top_at": "Γ", "conduction_bottom_at": "Γ", "valence_spin_splitting_meV": 0, "valence_spin_splitting_coefficient_α_eV_Å": 0, "conduction_spin_splitting_meV": 0, "conduction_spin_splitting_coefficient_α_eV_Å": 0}, "ground_state": {"method": "r²SCAN+rVV10", "program": "dft", "energy_above_hull_meV_per_atom": 38, "magnetic_order": "none"}, "notes_on_the_results": {"notes": ["Without the coupling, neither edge is a threefold level that lies clear of the other bands, so no split-off energy is given."]}, "run_times": {"this_property": ["r²SCAN single point, 2 runs (14 atoms): 10 s (24 k-points) and 23 s (96 k-points) on 4 vCPUs (Intel Xeon).", "r²SCAN single point with band energies (14 atoms, 24 k-points, bands at 84 k-points): 11 s on 16 vCPUs (Intel Xeon).", "r²SCAN single point with band energies (14 atoms, 24 k-points, bands at 22 k-points): 33 s on 4 vCPUs (Intel Xeon).", "r²SCAN+SOC single point with band energies (14 atoms, 24 k-points, with a search for the band edges over many further k-points): 22 s on 16 vCPUs (Intel Xeon).", "Together these used 13 vCPU-minutes."]}}